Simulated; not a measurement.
{"step": "NH2* + O* → NH* + OH*", "face": "Ti₅Si₃(0001)", "about": "Part of a network of reactions for the thermal atomic layer deposition of Ti5Si3 on itself. The slab was cut from the crystal at rev-vdW-DF2's lattice (a = 7.444, c = 5.105 Å), and is 7.7 Å thick, with its lowest 53% of atoms held and Si and Ti outermost. In rev-vdW-DF2 it had the lowest surface energy of 13 endings of 3 low-index faces that aren't polar, each in its smallest cell, at chemical potentials midway between those of the film's equilibria with its two neighbouring solids. It's a magnet in rev-vdW-DF2, with up to 0.3 μB on an atom, and the learned potentials that proposed its structures take no spin. In rev-vdW-DF2's tests of this slab with Cl, CO and an adatom, a finer k-mesh than the energies' moved an energy of adsorption by up to 0.005 eV (0.2%), and more held layers by 0.08 eV (3.8%), where the percentages are of those energies' mean size. The moments lie in the slab's held underside, and the calculated crystal has none. They vary by a few μB a cell with the method and the k-mesh, at little cost in energy. r²SCAN+rVV10 would make the clean slab a stronger magnet, and 10 meV an atom lower than without spin, but that state isn't used.", "method": "Plane-wave PAW DFT in our DFT code. rev-vdW-DF2 made the structures and vibrations, from starts that learned potentials proposed, and r²SCAN+rVV10, optB88-vdW and RPBE are single points on those structures. optB88-vdW is close kin to rev-vdW-DF2, so their agreement shows little, and RPBE has no dispersion, so it binds large fragments too weakly. A star marks what is adsorbed. Each fragment is alone in its cell on a clean face, where a film that grows is crowded and rough. Energies are electronic, with no zero-point energy unless they say so. The slab is Ti54Si36, with its lowest 48 atoms held, in a cell of 1.44 nm² by 22.5 Å, with a dipole correction. Its k-mesh is 2×2 shifted for structures and 3×3 shifted for energies, which are extrapolated from a Gaussian smearing of 0.2 eV. Each energy had a search for lower electronic states. rev-vdW-DF2's also tested for a magnet, and the other methods have spin only where it found one. Wavenumbers are with the slab held still, so by the reduced mass the stretch of a bond to one of its atoms is too low, by up to about half where that atom is much the lighter. Reactants and products are each at their lowest found, and apart, from runs that aren't among those timed here. Atoms count as bonded within 1.22 times the sum of their covalent radii plus 0.1 Å, and hollows of different stacking aren't told apart.", "search": "The learned potential PET-MAD began 18 scans and 40 guesses with the bonds half made, and refined the lowest, which it also tried at 24 other places. Another learned potential climbed from 32 copies of the lowest tops. DFT tried 3 of the lowest paths, and a lower one may exist. Moves between sites and conformers are taken to be faster than the step. One calculator jumped between all these structures, which is the likely cause of any warning on its trajectory's energy.", "known_errors": ["Against 15 barriers of small molecules on Ru, Rh, Ir and NiAl, derived from measurements (three are those of functionals that match molecular beams, one of them RPBE), the mean absolute error was 0.41 eV (46% of the mean size) in rev-vdW-DF2, 0.50 (55%) in r²SCAN+rVV10, 0.35 (39%) in optB88-vdW and 0.16 (18%) in RPBE. On average rev-vdW-DF2 put the 7 from the gas 0.56 eV (77%) too low, the 5 splittings on the surface 0.29 eV (31%) too low and the 3 recombinations 0.28 eV (22%) too high. In rev-vdW-DF2, 29 differences between them of over 0.2 eV (0.87 on average) were 58% off, and 86% had the right sign. So rev-vdW-DF2 missed our pass mark (0.2 eV and 25%, with differences under 50% off and 85% right in sign). RPBE met it. Trends between faces are barely tested. No measured case had a halogen, a precursor or a large ligand, or was on Mo or a silicide.", "A random 162 steps were searched again on PET-MAD alone, about three times as hard and from another seed. In rev-vdW-DF2 its top was over 0.1 eV lower (about 14% of a typical barrier) in 24, and that much higher in 11. Only 10 of the lower ones were converged saddles that lead to the products, and those were at most 0.5 eV lower.", "As a test of the program alone, VASP made r²SCAN+rVV10 single points on the same structures for 1099 steps of smaller fragments without spin. Its barriers differed from our DFT code's by a mean 0.004 eV (0.6% of their mean size), and by at most 0.03."], "outcome": "The top is a saddle that was converged on DFT's forces, with a negative curvature along its mode. DFT relaxations from its two sides gave the structures before and after it. Those could stop at 0.05 eV/Å, so either may be a shelf and no true minimum.", "top_above_the_reactants_eV": {"rev-vdW-DF2": 2.59, "r²SCAN+rVV10": 2.67, "optB88-vdW": 2.66, "RPBE": 2.2, "range": "0.47 eV, 19% of their mean size (0.08 eV without RPBE)"}, "reaction_energy_eV": {"rev-vdW-DF2": 0.66, "r²SCAN+rVV10": 0.62, "optB88-vdW": 0.74, "RPBE": 0.37, "range": "0.37 eV, 62% of their mean size (0.12 eV without RPBE)", "signs": "agree"}, "rates": {"about": "By transition-state theory, at kT/h over the highest in free energy of the top and the two sides, with no tunnelling, diffusion or count of equivalent paths. Where two fragments meet, a constant is per site, and is to be multiplied by both coverages. The adsorbate's atoms vibrate harmonically on a rigid slab, with imaginary modes and those under 50 cm⁻¹ raised to that, which understates the entropy of what is loosely bound.", "°C": [200, 300, 400], "forward": {"rev-vdW-DF2_zero_point_change_to_the_top_eV": -0.04, "rev-vdW-DF2_prefactor_over_the_top_at_300_°C_per_s": "3.4e+12", "log10_rate_constant_per_s": {"rev-vdW-DF2": [-14.7, -9.9, -6.6], "r²SCAN+rVV10": [-15.5, -10.6, -7.2], "optB88-vdW": [-15.3, -10.5, -7.0], "RPBE": [-10.5, -6.5, -3.6], "range": [5.0, 4.1, 3.6], "range_without_RPBE": [0.8, 0.7, 0.6]}}, "backward": {"rev-vdW-DF2_zero_point_change_to_the_top_eV": -0.01, "rev-vdW-DF2_prefactor_over_the_top_at_300_°C_per_s": "3.2e+12", "log10_rate_constant_per_s": {"rev-vdW-DF2": [-7.9, -4.4, -1.9], "r²SCAN+rVV10": [-9.2, -5.4, -2.8], "optB88-vdW": [-7.7, -4.2, -1.7], "RPBE": [-6.8, -3.5, -1.1], "range": [2.4, 1.9, 1.7], "range_without_RPBE": [1.5, 1.2, 1.1]}}}, "in_rev-vdW-DF2": {"apart": {"NH2*": "N to 3 Ti", "O*": "O to 6 Ti", "NH*": "N to 3 Ti", "OH*": "O to 3 Ti"}, "along_the_path": {"before": {"eV_against_the_top_on_the_structures_mesh": -1.53, "parting_N1–H3_Å": 1.03, "forming_H3–O4_Å": 2.41, "bonded": "N to 1 Si and 1 Ti; O to 3 Ti"}, "top": {"eV_against_the_top_on_the_structures_mesh": 0.0, "parting_N1–H3_Å": 1.64, "forming_H3–O4_Å": 1.04, "bonded": "N to 1 Si and 1 Ti; O to 3 Ti"}, "after": {"eV_against_the_top_on_the_structures_mesh": -0.4, "parting_N1–H3_Å": 3.12, "forming_H3–O4_Å": 0.97, "bonded": "N to 1 Si and 2 Ti; O to 3 Ti"}}, "at_the_top": {"bonds_to_the_slab_Å": {"N1–Si(s)": [1.79], "N1–Ti(s)": [2.03], "O4–Ti(s)": [2.02, 2.04, 2.24]}, "own_bonds_Å": {"N1–H2": 1.02, "H3–O4": 1.04}, "bader_charge_e": -1.95, "bader_charges_e": {"N1": -1.61, "H2": 0.37, "H3": 0.58, "O4": -1.3}, "work_function_eV": {"clean": 4.54, "with_it": 4.43}, "d_band_centre_of_the_bonded_atoms_when_clean_eV": 0.95, "moment_of_the_cell_μB": {"clean": 2.07, "with_it": 2.88}, "largest_move_of_a_slab_atom_Å": 0.28, "wavenumbers_cm-1": "204i 210 346 381 450 543 584 723 877 1027 2339 3415", "structure_Å": "N1 0.00 0.00 1.33; H2 -0.24 -0.80 1.93; H3 0.89 1.36 1.54; O4 1.31 2.07 0.90; Ti(s) 1.40 0.08 -0.13; Si(s) -1.21 0.40 0.07; Ti(s) -0.14 2.91 -0.22; Ti(s) 2.89 2.78 -0.16"}}, "doubts": ["Some of these results are doubtful; see the notes after them."], "notes_on_the_results": {"doubts": ["NH2* has no spin in r²SCAN+rVV10, which would make the slab a stronger magnet. Its energy includes rev-vdW-DF2's change with spin less the clean slab's, of -0.04 eV.", "NH2* had the program's warning on its electronic state: unconfirmed state.", "O* has no spin in r²SCAN+rVV10, which would make the slab a stronger magnet. Its energy includes rev-vdW-DF2's change with spin less the clean slab's, of -0.02 eV.", "O* had the program's warning on its electronic state: unconfirmed state.", "O* has an atom of O sunk below the slab's outer ones, and lies 0.24 eV in rev-vdW-DF2 under its lowest pose without that. Sites under a face weren't sought, so another face's or fragment's may have been missed.", "NH* has no spin in r²SCAN+rVV10, which would make the slab a stronger magnet. Its energy includes rev-vdW-DF2's change with spin less the clean slab's, of -0.02 eV.", "NH* had the program's warning on its electronic state: unconfirmed state.", "OH* has no spin in r²SCAN+rVV10, which would make the slab a stronger magnet. Its energy includes rev-vdW-DF2's change with spin less the clean slab's, of -0.04 eV.", "OH* had the program's warning on its electronic state: unconfirmed state.", "The top has no spin in r²SCAN+rVV10, which would make the slab a stronger magnet. Its energy includes rev-vdW-DF2's change with spin less the clean slab's, of -0.02 eV.", "The top had the program's warning on its electronic state: unconfirmed state."]}, "run_times": ["a search for a fragment's poses with the learned potential PET-MAD (93 atoms): 215 s on 16 vCPUs (Intel Xeon).", "a search for a step's saddles with the learned potential PET-MAD (94 atoms): 331 s on 16 vCPUs (Intel Xeon).", "rev-vdW-DF2 search for a saddle and its ends in our DFT code, with the learned potential PET-MAD choosing the steps (94 atoms): 2,136 s on 16 vCPUs (AMD EPYC).", "rev-vdW-DF2 relaxation of a slab in our DFT code (90 atoms): 360 s on 16 vCPUs (AMD EPYC).", "rev-vdW-DF2 single point on a slab in our DFT code, with a search for lower electronic states, 5 runs (90 to 94 atoms): 64 to 2,087 s each on 16 vCPUs (AMD EPYC, Intel Xeon).", "r²SCAN+rVV10 single point on a slab in our DFT code, with a search for lower electronic states, 2 runs (90 to 94 atoms): 164 to 187 s each on 16 vCPUs (AMD EPYC).", "optB88-vdW single point on a slab in our DFT code, with a search for lower electronic states, 2 runs (90 to 94 atoms): 1,015 to 1,603 s each on 16 vCPUs (AMD EPYC, Intel Xeon).", "RPBE single point on a slab in our DFT code, with a search for lower electronic states, 2 runs (90 to 94 atoms): 510 to 799 s each on 16 vCPUs (AMD EPYC).", "searches for saddles and their ends with a learned potential, and not DFT (94 atoms): 24 s on one shared H100.", "rev-vdW-DF2 force constants of an adsorbate by finite differences in our DFT code (94 atoms): 1,804 s on 16 vCPUs (Intel Xeon)."]}